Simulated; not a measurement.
{"series": "The B step (close-packed, with a triangular microfacet) on Cu(111)", "what_changes": "the terraces' width", "about": "These values are gathered from the members' own records, and the series may have further members that aren't given here. A pair of members is compared in the methods that have both. The methods disagree on it if two put it in opposite orders, each by more than any stated margin, and it's otherwise too close to tell if one is within that margin. Signs are counted likewise. A percentage is null where the mean size is within the margin. Agreement between methods doesn't show that they're right.", "quantities": [{"quantity": "the step's energy, in meV/Å", "methods_and_checks": ["Single points in VASP on PBEsol's structures, each stretched to the method's own bulk lattice, at 0 K and with no reconstruction. The slabs are about 18 Å thick, with 0.3 eV of smearing. The method missed our check against 13 measured step energies: r²SCAN+rVV10 was within 20% on Cu, Ag, Pt and Pb, but far off on TiN(111) and Nb(110). Its dipoles were 28% and 76% under two measured ones."], "members": [{"member": "5.1 Å, on (331)", "r²SCAN+rVV10": 130.0, "PBEsol": 125.3, "RPBE": 90.0, "LDA": 135.7}, {"member": "7.3 Å, on (221)", "r²SCAN+rVV10": 124.3, "PBEsol": 120.0, "RPBE": 88.0, "LDA": 131.1}, {"member": "9.5 Å, on (553)", "r²SCAN+rVV10": 124.2, "PBEsol": 119.7, "RPBE": 86.1, "LDA": 130.8}, {"member": "13.8 Å, on (775)", "r²SCAN+rVV10": 124.9, "PBEsol": 119.3, "RPBE": 84.4, "LDA": 128.7}], "agreement": {"margin": 3.0, "all methods": {"on_each_member's_sign": {"agree": 4, "disagree": 0}, "on_each_pair's_order": {"agree": 2, "disagree": 0, "too_close_to_tell": 4}}, "PBEsol against r²SCAN+rVV10": {"on_each_member's_sign": {"agree": 4, "disagree": 0}, "on_each_pair's_order": {"agree": 3, "disagree": 0, "too_close_to_tell": 3}, "mean_difference": -4.78, "mean_absolute_difference_as_percent_of_the_mean_size": 3.8, "mean_absolute_difference_in_changes_between_members_as_percent_of_their_mean_size": null}, "RPBE against r²SCAN+rVV10": {"on_each_member's_sign": {"agree": 4, "disagree": 0}, "on_each_pair's_order": {"agree": 2, "disagree": 0, "too_close_to_tell": 4}, "mean_difference": -38.7, "mean_absolute_difference_as_percent_of_the_mean_size": 30.8, "mean_absolute_difference_in_changes_between_members_as_percent_of_their_mean_size": null}, "LDA against r²SCAN+rVV10": {"on_each_member's_sign": {"agree": 4, "disagree": 0}, "on_each_pair's_order": {"agree": 3, "disagree": 0, "too_close_to_tell": 3}, "mean_difference": 5.72, "mean_absolute_difference_as_percent_of_the_mean_size": 4.5, "mean_absolute_difference_in_changes_between_members_as_percent_of_their_mean_size": null}}}, {"quantity": "the step's dipole, in debye for each period", "methods_and_checks": ["Single points in VASP on PBEsol's structures, each stretched to the method's own bulk lattice, at 0 K and with no reconstruction. The slabs are about 18 Å thick, with 0.3 eV of smearing. The method missed our check against 13 measured step energies: r²SCAN+rVV10 was within 20% on Cu, Ag, Pt and Pb, but far off on TiN(111) and Nb(110). Its dipoles were 28% and 76% under two measured ones."], "members": [{"member": "5.1 Å, on (331)", "r²SCAN+rVV10": 0.147, "PBEsol": 0.139, "RPBE": 0.128, "LDA": 0.134}, {"member": "7.3 Å, on (221)", "r²SCAN+rVV10": 0.154, "PBEsol": 0.145, "RPBE": 0.132, "LDA": 0.14}, {"member": "9.5 Å, on (553)", "r²SCAN+rVV10": 0.151, "PBEsol": 0.141, "RPBE": 0.132, "LDA": 0.136}, {"member": "13.8 Å, on (775)", "r²SCAN+rVV10": 0.146, "PBEsol": 0.137, "RPBE": 0.127, "LDA": 0.131}], "agreement": {"margin": 0.02, "all methods": {"on_each_member's_sign": {"agree": 4, "disagree": 0}, "on_each_pair's_order": {"agree": 0, "disagree": 0, "too_close_to_tell": 6}}, "PBEsol against r²SCAN+rVV10": {"on_each_member's_sign": {"agree": 4, "disagree": 0}, "on_each_pair's_order": {"agree": 0, "disagree": 0, "too_close_to_tell": 6}, "mean_difference": -0.009, "mean_absolute_difference_as_percent_of_the_mean_size": 6.0, "mean_absolute_difference_in_changes_between_members_as_percent_of_their_mean_size": null}, "RPBE against r²SCAN+rVV10": {"on_each_member's_sign": {"agree": 4, "disagree": 0}, "on_each_pair's_order": {"agree": 0, "disagree": 0, "too_close_to_tell": 6}, "mean_difference": -0.0197, "mean_absolute_difference_as_percent_of_the_mean_size": 13.2, "mean_absolute_difference_in_changes_between_members_as_percent_of_their_mean_size": null}, "LDA against r²SCAN+rVV10": {"on_each_member's_sign": {"agree": 4, "disagree": 0}, "on_each_pair's_order": {"agree": 0, "disagree": 0, "too_close_to_tell": 6}, "mean_difference": -0.0142, "mean_absolute_difference_as_percent_of_the_mean_size": 9.5, "mean_absolute_difference_in_changes_between_members_as_percent_of_their_mean_size": null}}}]}